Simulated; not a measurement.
{"formula": "Zr5SbAs2", "space_group": "I4/mcm", "property": "Mössbauer parameters", "of": {"nucleus": "121Sb"}, "method": {"name": "r²SCAN", "program": "dft", "known_error": "In our tests its isomer shifts missed 16 measured ones by 0.5 mm/s on average, and its quadrupole couplings missed 83 measured ones of various elements, three of them Sb's, by 10% in the median."}, "notes": ["The parameters are for atoms at rest. Velocities are for the γ ray of 37.13 keV. The coupling is eQVzz, for the ground level's tabulated quadrupole moment Q of −543 mb (Stone, IAEA, INDC(NDS)-0833, 2021).", "The isomer shift is against InSb, from the density at the nucleus by a straight line that is fitted to the measured shifts of 16 sites. In our tests that line put InSb itself at +0.47 mm/s, and not at zero. How well it ranks similar crystals hasn't been tested.", "Spin–orbit coupling is left out, which can move the gradients at and beside Sb. In our tests it moved some heavy elements' by next to nothing, and Bi's in Bi₂Se₃ by over half."], "structure": {"cell": {"a": 7.149, "c": 12.776}, "sites": [["Zr", "4c", 0, 0, 0], ["Zr", "16l", 0.1561, 0.6561, 0.146], ["Sb", "4a", 0, 0, 0.25], ["As", "8h", 0.3548, 0.8548, 0]], "relaxed_in": "r²SCAN", "starting_structure": "a guess, made by putting other elements into another crystal's structure, and relaxing or resizing it with learned potentials"}, "values": {"sites": {"Sb": {"isomer_shift_mm_per_s": 2.49, "quadrupole_coupling_mm_per_s": -2.97, "Vzz_1e21_V_per_m2": 6.78, "asymmetry": 0, "Vzz_axis": "along c (towards a neighbouring Zr)"}}}, "ground_state": {"method": "r²SCAN", "program": "dft", "energy_above_hull_meV_per_atom": 0, "magnetic_order": "none"}, "notes_on_the_results": {"notes": ["By Löwdin's projections, Sb's valence shell holds 1.45 s and 3.73 p electrons, of which the p orbital along the axis of Vzz holds 1.23 electrons, and the two across it 1.25 each on average. These counts move charge from anions to cations, so they compare only between sites with like neighbours, and to about 0.03 electron. In our tests an imbalance of under 0.2 electron followed the gradient poorly. In a few test crystals an s electron was worth about −19 mm/s of shift, and a p electron +1."]}, "run_times": {"this_property": ["r²SCAN single point with electric field gradients (16 atoms, 600 k-points): 8 s on 16 vCPUs (AMD EPYC).", "r²SCAN single point with electric field gradients (16 atoms, 288 k-points): 25 s on 4 vCPUs (AMD EPYC).", "r²SCAN single point (16 atoms, 288 k-points): 42 s on 4 vCPUs (AMD EPYC).", "Together these used 6.6 vCPU-minutes."]}}